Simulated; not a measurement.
{"formula": "InAl3N4", "space_group": "Cm", "property": "band gap", "method": {"name": "HSE06, without phonons or spin–orbit coupling, but for the values that name the coupling", "program": "dft", "known_error": "In our tests on 150 semiconductors to which it gave 1 to 4 eV, HSE06 missed the measured gap by 0.3 eV on average, and was up to about 1 eV too narrow in ionic ones."}, "structure": {"cell": {"a": 11.774, "b": 3.202, "c": 5.575, "beta": 117.84}, "sites": [["In", "2a", 0, 0, 0], ["Al", "2a", 0.2443, 0, 0.5813], ["Al", "2a", 0.4968, 0, 0.5036], ["Al", "2a", 0.7546, 0, 0.0932], ["N", "2a", 0.2037, 0, 0.2049], ["N", "2a", 0.4232, 0, 0.734], ["N", "2a", 0.6861, 0, 0.6944], ["N", "2a", 0.9375, 0, 0.2983]], "relaxed_in": "r²SCAN", "starting_structure": "an ordered model of a disordered alloy, made by putting other elements into a structure from the Materials Project or the Crystallography Open Database and relaxing it with the learned potential PET-OMat"}, "values": {"band_gap_eV": 3.5, "gap_type": "direct", "valence_top_at": "Γ", "conduction_bottom_at": "Γ", "least_direct_gap_eV": 3.5, "band_gap_with_spin_orbit_eV": 3.5}, "ground_state": {"method": "r²SCAN", "program": "dft", "energy_above_hull_meV_per_atom": 85, "band_gap_eV": 2.75, "magnetic_order": "none"}, "notes_on_the_results": {"notes": ["Spin–orbit coupling doesn't change the gap in r²SCAN on this structure, and so is taken not to change HSE06's."]}, "run_times": {"this_property": ["HSE06 single point with band energies (8 atoms, 108 k-points, bands at 2 k-points): 16 s on 16 vCPUs (AMD EPYC).", "r²SCAN+SOC single point with band energies (8 atoms, 96 k-points, with a search for the band edges over many further k-points): 8 s on 16 vCPUs (AMD EPYC).", "Together these used 6.4 vCPU-minutes.", "Of these, the runs added for a study of the band edges with spin–orbit coupling (methods run: r²SCAN+SOC) used 2.1 vCPU-minutes.", "A calculation may also rest on runs that weren't added for it."]}}